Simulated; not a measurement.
{"material": "amorphous SiO₂/largely crystalline HfO₂ with an oxide layer of 50% Ge and 50% Li, at 3.6×10¹⁴ cations/cm²", "family": "thinner and thicker dipole layers between amorphous silica and largely crystalline hafnia", "design": {"dopant": "Li", "codopant": "Ge", "share": 50, "cations": 4}, "added_cations_1e14_per_cm2": {"Ge": 1.81, "Li": 1.81}, "method": "Learned potentials made this structure. NEP89 quenched the two films, and PET-MAD relaxed them, and then, with every mass set to 25 u, melted the middle of the stack at 5000 K, held it at 3200 K for 4.5 ps, cooled it to 1400 K in 9 ps and then to 100 K, and relaxed it. r²SCAN at 500 eV (PAW, Γ point, dipole correction) then relaxed it for up to 12 steps, towards 0.12 eV/Å. Atoms tagged 0 stayed where the potentials put them, and those tagged 2 moved as one body. The undoped stacks' and crystalline oxides' values were calculated beforehand in the DFT code, with the same PAW files. A threshold shift is the vacuum step of a blank, which is the same stack with a layer of HfO₂, less this stack's. The blank's layer has as many cations as this one. What HSE06 adds to the blank is taken from a blank with eight. No cell was tested for whether bonds still join the silica to the hafnia.", "check_against_measurements": "At this dose the method failed its check. With La, Al and Y, mean shifts from the blank were 0.165 V off, where predicting no shift gives 0.166, though the three came out in the measured order. From the stack with no layer, which wasn't the check's zero, they were 0.05 V off. The measured values were interpolated or scaled from other doses, and the other elements and quantities are unchecked at this one. No measured shift was compared for Ge. No measured shift was compared for Li.", "limits": "There is no silicon channel, gate metal or fixed charge, and the layer was put at the interface by hand. The potentials have no explicit long-range electrostatics. PET-MAD's energies favour large dipoles more than r²SCAN's do, so it probably exaggerates differences between layers. The slab's free faces can set its gap. The melt's height is fixed by an assumed volume for each oxide, which the added thickness mostly repeats.", "note": "This is one small glass. Its step scatters from glass to glass by 0.6 to 1.2 V, depending on the layer, so only the mean of many is a prediction. A state's shares are as the DFT code divides it among the atoms, and another division would give other shares.", "zero_of_the_shifts": "The blank only adds HfO₂ to HfO₂, which should shift nothing, yet its vacuum step lies 0.21 ± 0.05 V from that of the stack with no layer, for an unknown cause. So the zero of these shifts is unsure by about that much, and those from the blank were mostly more negative than the measured ones.", "threshold_shift_of_all_cells_V": {"mean": -0.476, "standard_error": 0.076, "cells": 126, "mean_from_the_stack_with_no_layer": -0.257}, "r2SCAN": {"vacuum_step_hafnia_less_silica_eV": -0.171, "slab_gap_eV": 3.782, "highest_filled_state_shares": {"Si": 0.0, "O": 0.96, "Hf": 0.04, "Ge": 0.0, "Li": 0.0}, "lowest_empty_state_shares": {"Si": 0.04, "O": 0.58, "Hf": 0.21, "Ge": 0.16, "Li": 0.01}, "threshold_shift_V": -1.485, "largest_force_left_eV_per_angstrom": 0.103, "dopants": {"Ge": {"effective_coordination_number": 3.94, "oxygen_bond_angstrom": 1.768, "share_of_its_oxygens_on_Si": 0.0, "share_of_its_oxygens_on_Hf": 0.86}, "Li": {"effective_coordination_number": 4.14, "oxygen_bond_angstrom": 2.05, "share_of_its_oxygens_on_Si": 0.43, "share_of_its_oxygens_on_Hf": 0.57}}, "Si_O_Si_bridges": 47, "oxygens_on_one_Si": 2, "O_O_bonds": 0}, "structure_from_the_learned_potentials": {"cell_angstrom": [10.5, 10.5, 27.0], "elements": "Si O O Si O O Si O O O O O O O O O O O Si Si O Si O O O O Si Si O O Si O O Si Si O Si O Si Si O O O O Si Si O O O O O O O Si Si O O O Si Si Si O O Si O O O Si O O O Si O O O O Hf O O O O Hf O O O O Hf O O O O O O Hf O Hf O O Hf O O O O Hf Hf Hf Hf Hf O Hf Hf Hf Hf O Hf Hf Hf O Hf O O O O Hf O Hf O O O O O O O O O O Hf O O Hf O Hf O O O O Ge Ge O O Li Li O", "tags": "001001101000110110010000100110111011001001111000011011011100100101110101111211211112112222121222212212221121211121221122111221112212122211222112111111111", "positions_angstrom": [[9.808, 4.388, 5.85], [6.827, 3.411, 7.644], [9.634, 6.25, 11.979], [0.954, 9.727, 6.298], [6.502, 7.398, 5.302], [4.903, 6.688, 9.722], [3.001, 4.494, 8.994], [2.878, 5.903, 8.206], [8.655, 7.384, 9.65], [0.759, 0.532, 5.312], [5.803, 4.938, 5.854], [9.678, 7.114, 7.306], [4.688, 5.834, 16.092], [4.257, 0.88, 11.373], [9.866, 4.404, 7.465], [3.012, 8.326, 9.085], [1.048, 3.701, 16.338], [4.779, 7.23, 7.139], [6.358, 0.833, 6.286], [8.609, 0.121, 11.011], [8.28, 4.0, 5.456], [10.03, 7.358, 5.742], [0.396, 3.266, 5.357], [7.738, 0.859, 7.184], [6.366, 4.397, 10.03], [0.888, 8.255, 5.616], [6.811, 3.658, 6.048], [9.962, 6.812, 10.457], [2.217, 9.806, 11.089], [4.859, 0.7, 7.002], [0.071, 4.125, 8.868], [3.133, 7.258, 11.498], [5.797, 2.835, 12.045], [3.263, 0.778, 7.436], [5.823, 3.365, 8.89], [3.288, 4.794, 10.584], [3.914, 7.117, 8.482], [10.159, 9.804, 7.32], [5.751, 1.483, 11.122], [6.037, 6.415, 6.497], [4.265, 3.652, 8.463], [9.559, 5.032, 14.211], [5.88, 1.895, 9.559], [1.635, 3.721, 8.733], [4.175, 6.084, 11.057], [0.844, 1.93, 6.162], [7.196, 6.24, 7.656], [6.655, 10.052, 5.305], [10.175, 5.834, 5.176], [1.652, 1.838, 11.086], [10.468, 5.482, 9.713], [2.39, 1.992, 6.725], [0.715, 7.829, 10.473], [2.806, 0.763, 10.63], [7.415, 8.677, 5.699], [8.941, 9.267, 11.746], [9.975, 2.924, 9.779], [3.09, 0.887, 9.046], [9.21, 0.554, 7.831], [8.287, 7.394, 8.074], [0.104, 2.38, 11.179], [6.299, 2.237, 5.441], [8.869, 8.301, 5.054], [2.263, 8.279, 10.546], [10.222, 1.77, 7.362], [7.838, 4.394, 12.26], [7.021, 0.508, 11.412], [6.359, 4.302, 11.648], [7.6, 8.695, 7.341], [8.913, 0.283, 9.406], [2.43, 9.941, 6.966], [9.376, 4.732, 12.643], [8.481, 8.852, 17.183], [8.039, 3.575, 16.258], [0.778, 0.949, 16.124], [6.266, 9.191, 21.934], [9.792, 4.643, 16.423], [8.048, 0.729, 16.21], [2.768, 9.194, 21.936], [7.516, 7.236, 13.493], [9.781, 3.057, 17.979], [8.115, 1.98, 17.865], [6.269, 2.92, 18.047], [4.513, 6.788, 19.932], [9.631, 6.743, 16.094], [7.143, 6.179, 15.944], [4.511, 2.79, 21.508], [9.764, 6.752, 21.893], [1.015, 9.513, 20.123], [2.765, 3.939, 21.946], [3.028, 5.525, 18.234], [6.262, 1.497, 21.879], [0.88, 7.683, 13.57], [2.765, 0.128, 20.403], [1.007, 1.542, 19.923], [6.267, 0.128, 20.406], [4.511, 1.538, 19.922], [10.477, 3.645, 12.191], [9.766, 0.132, 20.409], [9.766, 9.196, 21.941], [6.2, 8.096, 17.796], [4.516, 9.511, 20.117], [8.015, 1.541, 19.927], [4.516, 8.044, 21.513], [9.785, 10.158, 16.227], [6.231, 4.402, 16.637], [1.012, 2.79, 21.513], [2.891, 4.528, 16.553], [6.26, 3.939, 21.936], [4.561, 6.877, 17.907], [9.446, 7.216, 14.182], [0.981, 1.98, 17.795], [8.018, 8.044, 21.513], [9.384, 9.234, 14.504], [6.263, 5.379, 20.412], [2.764, 5.38, 20.418], [8.063, 6.956, 17.684], [4.49, 0.249, 16.387], [1.016, 8.046, 21.518], [9.763, 1.5, 21.884], [5.323, 5.541, 12.133], [3.902, 7.59, 14.129], [6.279, 0.464, 18.296], [9.765, 5.382, 20.419], [8.018, 6.79, 19.931], [6.61, 9.737, 16.742], [1.86, 9.141, 15.569], [9.78, 0.49, 18.234], [8.016, 4.264, 20.126], [8.019, 9.513, 20.12], [6.307, 5.575, 18.289], [2.765, 6.751, 21.889], [9.434, 5.555, 18.216], [2.761, 1.497, 21.874], [1.014, 4.266, 20.131], [6.268, 6.748, 21.884], [5.842, 7.125, 14.57], [2.824, 2.884, 17.967], [4.51, 4.261, 20.121], [8.013, 2.793, 21.513], [9.762, 3.941, 21.945], [4.536, 1.826, 17.786], [4.564, 3.276, 16.185], [1.011, 6.793, 19.935], [1.998, 6.045, 15.528], [3.456, 8.345, 17.455], [2.242, 7.545, 14.678], [2.991, 9.83, 16.751], [2.606, 0.365, 18.149], [6.187, 8.974, 14.969], [7.698, 9.184, 13.25], [0.051, 9.469, 12.8], [9.623, 1.226, 11.721]]}, "structure_after_r2SCAN": {"cell_angstrom": [10.5, 10.5, 27.0], "elements": "Si O O Si O O Si O O O O O O O O O O O Si Si O Si O O O O Si Si O O Si O O Si Si O Si O Si Si O O O O Si Si O O O O O O O Si Si O O O Si Si Si O O Si O O O Si O O O Si O O O O Hf O O O O Hf O O O O Hf O O O O O O Hf O Hf O O Hf O O O O Hf Hf Hf Hf Hf O Hf Hf Hf Hf O Hf Hf Hf O Hf O O O O Hf O Hf O O O O O O O O O O Hf O O Hf O Hf O O O O Ge Ge O O Li Li O", "tags": "001001101000110110010000100110111011001001111000011011011100100101110101111211211112112222121222212212221121211121221122111221112212122211222112111111111", "positions_angstrom": [[9.808, 4.388, 5.85], [6.827, 3.411, 7.644], [9.669, 6.446, 11.894], [0.954, 9.727, 6.298], [6.502, 7.398, 5.302], [4.883, 6.674, 9.721], [2.995, 4.492, 8.987], [2.878, 5.903, 8.206], [8.65, 7.445, 9.632], [0.759, 0.532, 5.312], [5.803, 4.938, 5.854], [9.678, 7.114, 7.306], [4.468, 6.535, 15.949], [4.256, 1.022, 11.386], [9.866, 4.404, 7.465], [3.068, 8.37, 9.06], [0.821, 4.383, 16.198], [4.779, 7.23, 7.139], [6.358, 0.833, 6.286], [8.644, 0.192, 11.016], [8.28, 4.0, 5.456], [10.03, 7.358, 5.742], [0.396, 3.266, 5.357], [7.738, 0.859, 7.184], [6.37, 4.436, 10.014], [0.888, 8.255, 5.616], [6.811, 3.658, 6.048], [10.012, 6.926, 10.373], [2.274, 9.88, 11.057], [4.859, 0.7, 7.002], [0.081, 4.183, 8.872], [3.053, 7.256, 11.441], [5.905, 2.903, 12.066], [3.263, 0.778, 7.436], [5.829, 3.387, 8.898], [3.258, 4.784, 10.576], [3.914, 7.117, 8.482], [10.159, 9.804, 7.32], [5.779, 1.554, 11.153], [6.037, 6.415, 6.497], [4.265, 3.652, 8.463], [9.47, 5.494, 14.14], [5.914, 1.929, 9.583], [1.627, 3.73, 8.707], [4.123, 6.093, 11.047], [0.844, 1.93, 6.162], [7.196, 6.24, 7.656], [6.655, 10.052, 5.305], [10.175, 5.834, 5.176], [1.64, 1.93, 11.108], [10.518, 5.573, 9.664], [2.39, 1.992, 6.725], [0.728, 7.967, 10.283], [2.812, 0.857, 10.638], [7.415, 8.677, 5.699], [9.014, 9.354, 11.751], [9.971, 3.03, 9.827], [3.09, 0.943, 9.043], [9.21, 0.554, 7.831], [8.287, 7.394, 8.074], [0.099, 2.518, 11.239], [6.299, 2.237, 5.441], [8.869, 8.301, 5.054], [2.274, 8.359, 10.504], [10.222, 1.77, 7.362], [7.842, 4.618, 12.22], [7.046, 0.554, 11.445], [6.367, 4.402, 11.638], [7.6, 8.695, 7.341], [8.924, 0.344, 9.413], [2.43, 9.941, 6.966], [9.368, 4.985, 12.637], [8.218, 9.567, 17.032], [7.779, 4.253, 16.138], [0.572, 1.548, 15.981], [6.016, 9.952, 21.757], [9.55, 5.315, 16.304], [7.802, 1.447, 15.99], [2.518, 9.954, 21.759], [7.343, 7.742, 13.335], [9.538, 3.764, 17.833], [7.856, 2.692, 17.693], [6.005, 3.649, 17.931], [4.262, 7.549, 19.755], [9.387, 7.391, 15.841], [6.946, 6.813, 15.807], [4.261, 3.551, 21.331], [9.514, 7.513, 21.716], [0.764, 10.274, 19.946], [2.514, 4.7, 21.769], [2.765, 6.239, 18.051], [6.012, 2.258, 21.702], [0.779, 8.274, 13.327], [2.515, 0.889, 20.226], [0.757, 2.303, 19.746], [6.016, 0.889, 20.229], [4.26, 2.298, 19.746], [10.422, 3.797, 12.25], [9.516, 0.893, 20.232], [9.516, 9.956, 21.764], [5.89, 8.805, 17.437], [4.265, 10.272, 19.94], [7.765, 2.302, 19.75], [4.266, 8.805, 21.336], [9.486, 10.852, 16.066], [5.978, 5.099, 16.517], [0.762, 3.551, 21.336], [2.662, 5.223, 16.384], [6.009, 4.7, 21.759], [4.269, 7.607, 17.736], [9.318, 7.786, 13.909], [0.746, 2.682, 17.614], [7.767, 8.805, 21.336], [9.226, 9.793, 14.384], [6.013, 6.14, 20.235], [2.513, 6.14, 20.242], [7.815, 7.674, 17.503], [4.303, 0.911, 16.209], [0.765, 8.807, 21.341], [9.512, 2.261, 21.707], [5.266, 5.568, 12.108], [3.809, 8.193, 13.87], [6.069, 1.191, 18.1], [9.514, 6.143, 20.242], [7.768, 7.551, 19.754], [6.331, 10.485, 16.503], [1.847, 9.863, 15.167], [9.51, 1.218, 18.051], [7.765, 5.025, 19.949], [7.768, 10.274, 19.944], [6.05, 6.332, 18.131], [2.515, 7.512, 21.712], [9.203, 6.312, 18.049], [2.51, 2.258, 21.697], [0.764, 5.027, 19.954], [6.018, 7.51, 21.707], [5.709, 7.803, 14.458], [2.589, 3.59, 17.811], [4.26, 5.022, 19.944], [7.763, 3.554, 21.336], [9.512, 4.702, 21.768], [4.289, 2.53, 17.613], [4.33, 3.957, 16.018], [0.76, 7.554, 19.758], [1.831, 6.729, 15.308], [3.095, 9.042, 17.303], [2.149, 8.198, 14.433], [2.76, 10.534, 16.527], [2.399, 1.085, 17.936], [6.105, 9.682, 14.69], [7.5, 9.739, 13.224], [0.023, 10.04, 12.868], [9.635, 1.322, 11.742]]}, "run_times": ["melt and quench of 2 cells with the learned potential PET-MAD, 64 runs (153 atoms): 1,897 to 5,195 s each on 4 vCPUs (AMD EPYC, Intel Xeon).", "r²SCAN relaxation, 127 runs (153 atoms): 91 to 842 s each on 16 vCPUs (AMD EPYC, Intel Xeon).", "HSE06 single point, 4 runs (153 atoms): 380 to 517 s each on 16 vCPUs (AMD EPYC)."]}